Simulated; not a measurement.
{"formula": "YbNi4Tl", "space_group": "F-43m", "property": "electric field gradients and quadrupole couplings", "method": {"name": "r²SCAN", "program": "our DFT code", "known_error": "In our tests on 74 crystals, none a known magnet or with a U, 83 quadrupole couplings lay typically 10% from the measured ones, but small ones can be far off, and in four salts with nearly degenerate d orbitals Fe's Mössbauer splittings were mostly 1.6 to 3 times too large."}, "notes": ["The gradients are for atoms at rest. Vzz is the tensor's principal value of largest size. A coupling is the size of eQVzz/h, for the isotope's tabulated quadrupole moment Q (Stone, IAEA, INDC(NDS)-0833, 2021).", "Spin–orbit coupling is left out, which can move the gradients at and beside Yb and Tl. In our tests it moved some heavy elements' by next to nothing, and Bi's in Bi₂Se₃ by over half.", "The gradient at Ni is less sure than the known error says. In our repeats of gradients over 0.3 × 10²¹ V/m² that passed our other checks, our DFT code's and VASP's sizes differed by over a quarter at 17 of 48 sites of Ni and 12 of 44 of Ir, against 4% of all others.", "The gradients are those of the magnetic state, whose order, uneven filling of the orbitals or slight distortion can give a site a gradient or an asymmetry that the structure's symmetry forbids. Where it makes a site's atoms differ, the largest is given. An NQR line leaves out the hyperfine field of that order, which would split it.", "The remaining notes are on the crystal's structure and ground state.", "r²SCAN binds trivalent Yb too weakly, by about 0.6 eV for each Yb atom beyond its usual error, and divalent YbCl₂ by 0.4, in our tests against measurement. It also puts Yb's filled 4f levels too high, which narrows the gap of a compound of divalent Yb or closes it."], "caution": "The crystal's structure or ground state is in some doubt; see the notes after the results.", "values": {"sites": {"Yb": {"Vzz_1e21_V_per_m2": 0.0}, "Ni": {"Vzz_1e21_V_per_m2": -2.37, "asymmetry": 0.0, "Vzz_axis": "along ⟨111⟩", "isotope": "61Ni", "quadrupole_coupling_size_MHz": 9.28, "highest_NQR_line_MHz": 4.64}, "Tl": {"Vzz_1e21_V_per_m2": 0.0}}}, "structure": {"cell": {"a": 6.99}, "sites": [["Yb", "4a", 0, 0, 0], ["Ni", "16e", 0.6243, 0.6243, 0.6243], ["Tl", "4c", 0.25, 0.25, 0.25]], "relaxed_in": "r²SCAN", "starting_structure": "a calculated one from the Alexandria database"}, "ground_state": {"method": "r²SCAN", "program": "our DFT code", "energy_above_hull_meV_per_atom": 24, "magnetic_order": "ferromagnetic", "kind_of_order_is_decided_in_this_method": false}, "notes_on_the_results": {"notes": ["Among the atoms of Ni, Vzz lies along 4 different directions.", "By Löwdin's projections, Ni's d orbitals hold 8.87 electrons, and dxy + dx²−y² − (dxz + dyz)/2 − dz² is +0.13, with z along the axis of Vzz. These counts move charge from anions to cations, so they compare only between sites with like neighbours, and to about 0.03 electron. A positive imbalance makes Vzz more positive, but uneven p orbitals, which aren't counted, often outweigh it.", "The remaining notes are on the crystal's structure and ground state.", "The magnetic order is undecided, since the lowest states are too close to rank with confidence. DFT often gives a metal weak moments that the real one lacks, so this one's may not be real.", "Spin–orbit coupling takes the ground state's density of states at the Fermi level from 0.81 to 1.37 per eV per atom. So large a change may come from a sharp peak, and is then unreliable."]}, "run_times": {"this_property": ["Our DFT code, r²SCAN single point with electric field gradients (6 atoms, 17×17×17 k-mesh, spin-polarised): 46 s on 16 vCPUs (AMD EPYC).", "Our DFT code, r²SCAN single point with electric field gradients (6 atoms, 13×13×13 k-mesh, spin-polarised): 3.0 min on 4 vCPUs (Intel Xeon).", "Our DFT code, r²SCAN single point (6 atoms, 1,024 k-points, spin-polarised): 3.3 min on 4 vCPUs (Intel Xeon).", "Together these used 37 vCPU-minutes."]}}